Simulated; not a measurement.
{"series": "Adatoms on one layer of pseudomorphic Ru on Cu(111)", "what_changes": "the adatom", "about": "These values are gathered from the members' own records, and the series may have further members that aren't given here. A pair of members is compared in the methods that have both. The methods disagree on it if two put it in opposite orders, each by more than any stated margin, and it's otherwise too close to tell if one is within that margin. Signs are counted likewise. A percentage is null where the mean size is within the margin. Agreement between methods doesn't show that they're right.", "quantities": [{"quantity": "adsorption energy, in eV", "methods_and_checks": ["Plane-wave PAW in the DFT code. Sites and paths were searched on a learned potential that was corrected to each member's first method, and were converged in every semilocal one, while any hybrid's values are single points. An adsorption energy is from the clean slab and the free atom, and is negative where the atom binds. Against 26 measured adsorption energies of metal atoms, nearly all on metals, r²SCAN+rVV10's median error is 26% (0.53 eV; always guessing the measured median gives 15%), and it binds too strongly in 21. That misses our mark of 10%."], "members": [{"member": "Co", "note": "Its own record lists a doubt, and the adatom is only metastable on the surface. A rearranged structure has an adsorption energy of -5.79 eV in PBEsol. In PBEsol and r²SCAN+rVV10 its slab has a lower, reconstructed top layer, from which any adsorption energy counts.", "PBEsol": -5.308, "r²SCAN+rVV10": -4.625, "RPBE": -4.016}, {"member": "Cu", "note": "Its own record lists a doubt, and the adatom is only metastable on the surface. A rearranged structure has an adsorption energy of -4.32 eV in PBEsol. In PBEsol and r²SCAN+rVV10 its slab has a lower, reconstructed top layer, from which any adsorption energy counts.", "PBEsol": -3.887, "r²SCAN+rVV10": -3.846, "RPBE": -2.992}, {"member": "Mo", "note": "Its own record lists a doubt, and the adatom is only metastable on the surface. A rearranged structure has an adsorption energy of -7.34 eV in PBEsol. In PBEsol and r²SCAN+rVV10 its slab has a lower, reconstructed top layer, from which any adsorption energy counts.", "PBEsol": -6.892, "r²SCAN+rVV10": -5.589, "RPBE": -5.597}, {"member": "Ru", "note": "Its own record lists a doubt, and the adatom is only metastable on the surface. A rearranged structure has an adsorption energy of -7.36 eV in PBEsol. In PBEsol and r²SCAN+rVV10 its slab has a lower, reconstructed top layer, from which any adsorption energy counts.", "PBEsol": -6.948, "r²SCAN+rVV10": -5.717, "RPBE": -5.497}, {"member": "W", "note": "Its own record lists a doubt, and the adatom is only metastable on the surface. A rearranged structure has an adsorption energy of -8.61 eV in PBEsol. In PBEsol and r²SCAN+rVV10 its slab has a lower, reconstructed top layer, from which any adsorption energy counts.", "PBEsol": -8.348, "r²SCAN+rVV10": -7.265, "RPBE": -7.015}], "agreement": {"margin": 0.02, "all methods": {"on_each_member's_sign": {"agree": 5, "disagree": 0}, "on_each_pair's_order": {"agree": 9, "disagree": 1}}, "r²SCAN+rVV10 against PBEsol": {"on_each_member's_sign": {"agree": 5, "disagree": 0}, "on_each_pair's_order": {"agree": 10, "disagree": 0}, "mean_difference": 0.868, "mean_absolute_difference_as_percent_of_the_mean_size": 13.8, "mean_absolute_difference_in_changes_between_members_as_percent_of_their_mean_size": 29.1}, "RPBE against PBEsol": {"on_each_member's_sign": {"agree": 5, "disagree": 0}, "on_each_pair's_order": {"agree": 9, "disagree": 1}, "mean_difference": 1.25, "mean_absolute_difference_as_percent_of_the_mean_size": 20.0, "mean_absolute_difference_in_changes_between_members_as_percent_of_their_mean_size": 10.9}}}]}